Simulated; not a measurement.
{"formula": "Ca2Ni3AuGe4", "space_group": "P-4m2", "property": "electric field gradients and quadrupole couplings", "method": {"name": "r²SCAN", "program": "our DFT code", "known_error": "These runs use's own PAW data, which differ from the ground state's."}, "notes": ["The gradients are for atoms at rest. Vzz is the tensor's principal value of largest size. A coupling is the size of eQVzz/h, for the isotope's tabulated quadrupole moment Q (Stone, IAEA, INDC(NDS)-0833, 2021). A site's number counts its element's sites in the structure's order.", "Spin–orbit coupling is left out, which can move the gradients at and beside Au. In our tests it moved some heavy elements' by next to nothing, and Bi's in Bi₂Se₃ by over half."], "caution": "Some of these results are doubtful; see the notes after them.", "structure": {"cell": {"a": 4.149, "c": 9.884}, "sites": [["Ca", "2g", 0, 0.5, 0.2565], ["Ni", "1a", 0, 0, 0], ["Ni", "2g", 0, 0.5, 0.6185], ["Au", "1b", 0.5, 0.5, 0], ["Ge", "1c", 0.5, 0.5, 0.5], ["Ge", "1d", 0, 0, 0.5], ["Ge", "2g", 0, 0.5, 0.8545]], "relaxed_in": "r²SCAN", "starting_structure": "a calculated one from the Alexandria database"}, "values": {"sites": {"Ca": {"Vzz_1e21_V_per_m2": 0.72, "asymmetry": 0.33, "isotope": "43Ca", "quadrupole_coupling_size_MHz": 0.71, "highest_NQR_line_MHz": 0.15}, "Ni1": {"Vzz_1e21_V_per_m2": 0.48, "asymmetry": 0.0, "isotope": "61Ni", "quadrupole_coupling_size_MHz": 1.9, "highest_NQR_line_MHz": 0.949}, "Ni2": {"Vzz_1e21_V_per_m2": -2.14, "asymmetry": 0.07, "isotope": "61Ni", "quadrupole_coupling_size_MHz": 8.37, "highest_NQR_line_MHz": 4.19}, "Au": {"Vzz_1e21_V_per_m2": 4.05, "asymmetry": 0.0, "Vzz_axis": "along c", "isotope": "197Au", "quadrupole_coupling_size_MHz": 53.6, "highest_NQR_line_MHz": 26.8}, "Ge1": {"Vzz_1e21_V_per_m2": -7.63, "asymmetry": 0.0, "isotope": "73Ge", "quadrupole_coupling_size_MHz": 36.1, "highest_NQR_line_MHz": 6.02}, "Ge2": {"Vzz_1e21_V_per_m2": -8.03, "asymmetry": 0.0, "isotope": "73Ge", "quadrupole_coupling_size_MHz": 38.1, "highest_NQR_line_MHz": 6.34}, "Ge3": {"Vzz_1e21_V_per_m2": 2.75, "asymmetry": 0.53, "isotope": "73Ge", "quadrupole_coupling_size_MHz": 13.0, "highest_NQR_line_MHz": 2.12}}}, "ground_state": {"method": "r²SCAN", "program": "our DFT code", "energy_above_hull_meV_per_atom": 66, "magnetic_order": "none"}, "notes_on_the_results": {"notes": ["By Löwdin's projections in our DFT code, Au's d orbitals hold 9.55 electrons, and dxy + dx²−y² − (dxz + dyz)/2 − dz² is +0.01, with z along the axis of Vzz. These counts move charge from anions to cations, so they compare only between sites with like neighbours, and to about 0.03 electron. A positive imbalance makes Vzz more positive, but uneven p orbitals, which aren't counted, often outweigh it.", "The gradient at Au is less sure than the known error says. Those of linear gold(I) were 11 to 38% too small, and those of square-planar gold(III) up to 1.9 mm/s off, most of all where the measured one is near zero.", "The gradient at Ni1 and Ni2 is less sure than the known error says. In our repeats of gradients over 0.3 × 10²¹ V/m² that passed our other checks, our DFT code's and VASP's sizes differed by over a quarter at 17 of 48 sites of Ni, against 4% of the sites of most other elements.", "At Ca, Ni1, Ni2, Ge1, Ge2 and Ge3, a coarser mesh of k-points may change the gradient by up to a quarter, or by 0.04 × 10²¹ V/m² where it is small."]}, "run_times": {"this_property": ["Our DFT code, r²SCAN single point with electric field gradients (10 atoms, 2,352 k-points): 3.6 min on 4 vCPUs (Intel Xeon).", "Our DFT code, r²SCAN single point with electric field gradients on a coarser k-mesh as a check (10 atoms, 1,152 k-points): 96 s on 4 vCPUs (Intel Xeon).", "Our DFT code, r²SCAN single point (10 atoms, 576 k-points): 48 s on 4 vCPUs (AMD EPYC).", "Together these used 24 vCPU-minutes."]}}